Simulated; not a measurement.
{"formula": "KCd2MnBr8", "space_group": "P-1", "property": "magnetic ground state among collinear orders", "method": {"name": "r²SCAN+U+rVV10 (U = 1.7 eV on Mn)", "program": "dft", "known_error": "On oxides and halides with a U in our tests, it told rightly whether a magnet has a net moment or is an antiferromagnet in 158 of 184, missed measured ordered moments by 0.3 μB on average, and gave an order to 10 of 11 that really have none. Its competing phases and elements may have used any of our builds. Put on one zero, their energies agreed within 0.13 meV per atom in nine of ten, but about one magnetic run in fifty ended in another state."}, "notes": ["The moments are spins alone, and a site's is that within a sphere whose radius is about 0.4 of its atom's shortest bond.", "A label such as Br1 counts that element's sites, in the structure's order.", "In our tests on five chlorides and bromides, the gap in r²SCAN with a U was up to 1.5 eV too narrow."], "caution": "Some of these results are doubtful; see the notes after them.", "structure": {"cell": {"a": 6.593, "b": 6.544, "c": 9.159, "alpha": 81.62, "beta": 87.66, "gamma": 70.92}, "sites": [["K", "1a", 0, 0, 0], ["Cd", "2i", 0.3798, 0.362, 0.283], ["Mn", "1b", 0, 0, 0.5], ["Br", "2i", 0.1854, 0.7201, 0.7122], ["Br", "2i", 0.2401, 0.2169, 0.5373], ["Br", "2i", 0.2797, 0.7823, 0.3017], ["Br", "2i", 0.3173, 0.3002, 0.025]], "relaxed_in": "r²SCAN+U+rVV10 (U = 1.7 eV on Mn)", "starting_structure": "a calculated one from the Alexandria database"}, "values": {"magnetic_order": "ferromagnetic", "kind_of_order_is_decided_in_this_method": false, "net_moment_μB_per_formula_unit": 4.0, "magnetisation_T": 0.13, "site_moments_μB": {"Mn": 4.09, "Br1": -0.07, "Br2": -0.06}, "list_of_orders": [{"order": "parallel spins", "energy_meV_per_magnetic_atom": 0}, {"order": "spins opposed in none of the Mn–Mn pairs at 6.54 Å, none at 6.59 Å and all at 9.16 Å", "energy_meV_per_magnetic_atom": 0.6}, {"order": "spins opposed in all of the Mn–Mn pairs at 6.54 Å, all at 6.59 Å and all at 9.16 Å", "energy_meV_per_magnetic_atom": 0.8}, {"order": "spins opposed in all of the Mn–Mn pairs at 6.54 Å, all at 6.59 Å and none at 9.16 Å", "energy_meV_per_magnetic_atom": 1.7}]}, "ground_state": {"method": "r²SCAN+U+rVV10", "program": "dft", "energy_above_hull_meV_per_atom": 107}, "notes_on_the_results": {"notes": ["By their coarse meshes of k-points, the list's energies can be several meV off.", "The magnetic order is undecided, since the lowest states are too close to rank with confidence. One of them has opposed spins and no net moment, and the values are for another.", "This is the lowest state found from eight collinear starts. The list's distances and energies, per Mn, are from rougher runs with fewer k-points, on the structure relaxed from parallel spins. With the full k-points, and relaxed only where that promised a gain, the best other state lies 0.3 meV per Mn higher. The gap depends on the order: in r²SCAN+U+rVV10 and on the same k-points, another state, with opposed spins and no net moment, has a gap that is 0.09 eV wider. The list leaves out further states, from +2.7 up.", "The electrons with a U may settle in several states, and this is the lowest that a search found in this cell."]}}